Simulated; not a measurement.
{"title": "the first reaction of F₂ near the Si–Ge back bond of (*Ge)₂(*GeF)SiF, on Si₀.₅Ge₀.₅(100)-(2×1), with one F on each dimer atom, at site 4", "sort": "an etchant's first reaction at a bond", "process": "chemical etching, by neutral molecules or atoms in a vacuum, with no ions, light or solvent", "equation": "the surface + F₂(g) → F (on a further Si48) + F (on its neighbour Ge45 and a further Ge52), with the surface's Ge45–Ge52 parted", "notation": "A star marks an atom that is bound to the rest of the solid, a dot a dangling bond, and (g) one molecule or atom in the gas.", "surface": "Si₀.₅Ge₀.₅(100)-(2×1), with one F on each dimer atom. It was made from the H-ended face, with F in place of each H.", "molecules": ["F₂, fluorine"], "method": {"slab": "The slab was cut from the bulk crystal, with 7 atomic layers and an H-capped back. The lowest 2 layers and their H are held. For this record DFT relaxed all but the 32 held atoms of the slab's 80 (Ge₂₈Si₂₈H₁₆F₈), in a periodic cell of 11.07 by 11.07 Å at 90° (1.22 nm²) that is 27.5 Å high. The cell's sides and the held atoms' places were set beforehand, with our DFT code, another plane-wave PAW code.", "dft": "Plane-wave PAW DFT in VASP 6.6.1, with a cutoff of 500 eV, a 2×2 mesh of k-points shifted from Γ by 0.5 and 0.5 of a step, Gaussian smearing of 0.01 eV and a dipole correction. Each gas is one molecule in a box, at the same cutoff. The PAW datasets are VASP's F_GW_new, Ge_GW, Ge_d, H_GW and Si, whose projectors are applied in real space on slabs. Of an element's two, the one with the d shell as valence is for its atoms in the bonds that the search named, those that leave, those bound to N, O or F before the step, and a gas's. Structures were converged on r²SCAN+rVV10's own forces, to 0.03 eV/Å unless a doubt says otherwise, by our optimiser, in which a learned potential only chooses the next point. Each energy is then a single point from a fresh start, with its total moment held at a whole number. Where a closed shell on a slab had orbitals that polarise easily, or a narrow gap, a start with opposed moments was tried too, and a triplet if that won, if the gap was narrow or, in r²SCAN+rVV10, if one atom had filled and empty levels close together. A molecule with a small gap was tried at other total moments. Other methods began from r²SCAN+rVV10's moments, and on a slab kept an open shell's total. The lowest state is given, and that search can miss a lower one. The values in HSE06-D3(BJ), rev-vdW-DF2 and RPBE are such single points on r²SCAN+rVV10's structures, and not those methods' own minima or saddles. RPBE has no dispersion term, so can put a state that dispersion binds, as it does a large adsorbed molecule, far too high. Short launches in RPBE start each run, seed its spins, and print the charges of r²SCAN+rVV10's orbitals, which they then hold still. Their energies and forces, of which VASP can warn, aren't used. HSE06's exact exchange is on VASP's coarser grid (PRECFOCK = Fast), which by an estimate puts about 1% of such cases off by 0.02 to 0.05 eV, or over 10% of a small value.", "search": "Paths were searched with the potential PET-MAD (PET-MAD-S 1.6, learned from r²SCAN without spin), with D3(BJ) added. From 5 choices of reacting atoms it relaxed 80 poses with the bonds half made, tried to climb from 16 of them to saddles, and drove the bonds from 10 other starts, and found 10 paths, repeats included. The choices were of these sorts: end on; side on. 3 of the lowest paths were then tried in DFT. The record gives one that runs downhill from the gas if there is one, and otherwise the lowest, preferring those without side reactions. Each saddle has a negative curvature in DFT, and was followed down on both sides. A lower path, or another reaction altogether, may exist. Any barrier between the gas and the path's start wasn't searched for in DFT. Beside those counts, a second search from 40 new starts, with another learned potential, offered DFT no further path. Paths that begin after some other reaction were refused.", "zero_point_terms": "They are harmonic, from the vibrations of 7 atoms at and around the reacting bonds, with all the others held. DFT's are from central differences of 0.03 Å, which soften the turning of an X–H, so that a free H₂'s or HF's reads up to about 200i cm⁻¹. "}, "known_errors": ["Where 17 saddles from the same search were set against experiments, mostly for small molecules on silicon and metals, r²SCAN+rVV10's energy from the gas was off by 0.38 eV on average (70% of their mean size), and too low in 16. Against seven measured activation energies of eliminations from silanes, halodisilanes and germanes in the gas, r²SCAN+rVV10 with zero-point terms was off by 0.18 eV on average (8%), and missed our mark on the changes between like reactions (0.28 eV off, or about 100% of their mean size). On those molecules ωB97M-V (7%) and CCSD(T) (5%) met our marks. The highest step of one atom's removal didn't predict the measured activation energies of eight whole etches of Si and SiO₂, and missed our mark. Three of those, all by halogens or their atoms, had a stage for which no path to a stable product was found, and the other five were off by 0.8 eV on average (about 80%). These checks, and any counts of repeated searches, are from calculations in our DFT code, another code. The quickest 26 of 28 steps that were searched afresh in both codes had the same sort of outcome, though in one a search found only a part of the path. Their r²SCAN+rVV10 barriers and other energies differed by a mean 0.018 eV (under 2%), and by at most 0.05 eV but for two reaction energies (0.13 and 0.28 eV), whose searches probably found different products. The other 2 weren't compared.", "In a random 44 steps with a whole barrier, a harder search from another seed moved that by a mean 0.04 eV (3%), and lowered no highest saddle by over 0.05 eV, but in two it found only a barrier 0.3 or 0.5 eV (5 or 48%) higher. Of eight with a partial or stray path, it lowered one by 1.05 eV (75% of those barriers' mean). Of 11 with no barrier, it gave a saddle in one. ", "Energies are electronic ones, extrapolated to no smearing, with no zero-point, thermal or entropy terms and no spin–orbit coupling. They hold for this slab and coverage, and the slab's size wasn't varied for this case.", "Only this bond was searched, so the etchant may react more easily at another. "], "doubts": ["The alloy is one random arrangement, with each layer half Ge and every dimer Si–Ge, whereas Ge gathers at a real face.", "Some of these results are doubtful; see the notes after them."], "reacting_bonds": {"mechanism_searched": "A search for the cleavage of just this bond found no path from the whole etchant and surface. So this one asked only for one F–F bond's parting beside it, and the equation tells what followed.", "how_the_search_began": "end on", "bonds_to_break": ["F81–F82"], "pairs_that_the_search_drew_together": ["Si53–F81"]}, "outcome": "One saddle was found on the path.", "values": [{"quantity": "barrier", "definition": "The energy of the saddle less that of the path's start.", "eV": {"r²SCAN+rVV10": 0.05, "HSE06-D3(BJ)": 0.13, "rev-vdW-DF2": 0.02, "RPBE": 0.08}, "agreement": "The slab's 3 methods with dispersion span 0.11 eV.", "zero_point_term_to_add_eV": {"r²SCAN+rVV10": -0.02}}, {"quantity": "saddle's energy from the gas", "definition": "The energy of the saddle less that of the reactants apart. It's negative where the saddle lies below the gas's level.", "eV": {"r²SCAN+rVV10": -0.2, "HSE06-D3(BJ)": 0.14, "rev-vdW-DF2": -0.14, "RPBE": 0.33}, "agreement": "The slab's 3 methods with dispersion disagree on the sign, and span 0.34 eV, or 170% of r²SCAN+rVV10's value. RPBE, without dispersion, has the opposite sign to r²SCAN+rVV10.", "zero_point_term_to_add_eV": {"r²SCAN+rVV10": 0.01}}, {"quantity": "reverse barrier", "definition": "The energy of the saddle less that of the path's end.", "eV": {"r²SCAN+rVV10": 5.18, "HSE06-D3(BJ)": 5.2, "rev-vdW-DF2": 5.01, "RPBE": 4.83}, "agreement": "The slab's 3 methods with dispersion span 0.19 eV, or 4% of r²SCAN+rVV10's value.", "zero_point_term_to_add_eV": {"r²SCAN+rVV10": -0.04}}, {"quantity": "largest rise", "definition": "Each method's own largest rise from one state to a later one, between the reactants and the products, among the states that it calculated. In r²SCAN+rVV10 it's from the path's start to the saddle.", "eV": {"r²SCAN+rVV10": 0.05, "HSE06-D3(BJ)": 0.14, "rev-vdW-DF2": 0.02, "RPBE": 0.33}, "agreement": "The slab's 3 methods with dispersion span 0.12 eV.", "zero_point_term_to_add_eV": {"r²SCAN+rVV10": -0.02}}, {"quantity": "adsorption energy", "definition": "The energy of the path's start less that of the reactants apart. It's negative where the gas binds, before it reacts. Only places near the reacting sites were searched.", "eV": {"r²SCAN+rVV10": -0.25, "HSE06-D3(BJ)": 0.01, "rev-vdW-DF2": -0.16, "RPBE": 0.24}, "agreement": "The slab's 3 methods with dispersion lie on both sides of zero, and span 0.26 eV, or 104% of r²SCAN+rVV10's value. RPBE, without dispersion, has the opposite sign to r²SCAN+rVV10.", "zero_point_term_to_add_eV": {"r²SCAN+rVV10": 0.03}}, {"quantity": "reaction energy", "definition": "The energy of the path's end less that of the reactants apart. It's negative where the step releases energy. The product is the minimum in which this path ends, and may not be the lowest.", "eV": {"r²SCAN+rVV10": -5.38, "HSE06-D3(BJ)": -5.06, "rev-vdW-DF2": -5.15, "RPBE": -4.5}, "agreement": "The slab's 3 methods with dispersion agree on the sign, and span 0.32 eV, or 6% of r²SCAN+rVV10's value. RPBE, without dispersion, has the same sign as r²SCAN+rVV10.", "zero_point_term_to_add_eV": {"r²SCAN+rVV10": 0.04}}], "rate_constants": {"about": "log₁₀ of rates in s⁻¹ over one saddle at one site, by harmonic transition-state theory. Each takes its method's energies, and r²SCAN+rVV10's quantum vibrations of the atoms that the zero-point terms cover, with those under 50 cm⁻¹ raised to that. The spread is that of the methods with dispersion. It isn't the whole error, since tunnelling, other paths, anharmonic motion and the other atoms' entropy are left out. None is given where a barrier is too low for the theory, or from a molecule that the method binds by under 3kT. They haven't been checked against measurements, and aren't rates of growth or etching.", "tables": [{"of": "From the gas over the saddle. It's for a free site and an ideal gas at 1 Torr, and holds while adsorbed molecules mostly desorb again. None is given where they would mostly fill the site.", "rates": [{"celsius": 25, "log10_per_second": {"r²SCAN+rVV10": null, "HSE06-D3(BJ)": -0.1, "rev-vdW-DF2": 4.7, "RPBE": -3.2}}, {"celsius": 250, "log10_per_second": {"r²SCAN+rVV10": 4.5, "HSE06-D3(BJ)": 1.2, "rev-vdW-DF2": 3.9, "RPBE": -0.6}, "spread_in_decades": 3.3}, {"celsius": 600, "log10_per_second": {"r²SCAN+rVV10": 4.0, "HSE06-D3(BJ)": 2.0, "rev-vdW-DF2": 3.7, "RPBE": 1.0}, "spread_in_decades": 2.0}]}, {"of": "Backwards from the path's end over the saddle. ", "rates": [{"celsius": 25, "log10_per_second": {"r²SCAN+rVV10": -73.8, "HSE06-D3(BJ)": -74.1, "rev-vdW-DF2": -70.9, "RPBE": -67.9}, "spread_in_decades": 3.2}, {"celsius": 250, "log10_per_second": {"r²SCAN+rVV10": -36.2, "HSE06-D3(BJ)": -36.4, "rev-vdW-DF2": -34.6, "RPBE": -32.8}, "spread_in_decades": 1.8}, {"celsius": 600, "log10_per_second": {"r²SCAN+rVV10": -16.2, "HSE06-D3(BJ)": -16.3, "rev-vdW-DF2": -15.2, "RPBE": -14.2}, "spread_in_decades": 1.1}]}]}, "notes": ["In the potential, 10 of the 10 paths that were found reached the product with no saddle."], "states": {"about": "All of these are r²SCAN+rVV10's, unless a key names another method. An atom's number is its place in the cell, and a bonded neighbour is any atom within about 1.3 times the sum of the covalent radii, which at a saddle can be a mere contact. Energies count from the surface before the step, with any arriving gas far away. An imaginary wavenumber is from DFT's curvature along a direction that the optimiser's model gave, so its size is roughly a lower limit. A slab's gap and edges are those of the whole thin slab at its k-points, surface states and underside included, so they aren't the material's own. Those points omit Γ, so they can overstate even the slab's gap, and serve only to compare states. Where a molecule has no bound empty level, its LUMO is a state of its box. The dipole is the whole cell's, and is positive where its positive end is on top. Bader's charges are left out where their basins were doubtful, and on a slab with covalent bonds between like atoms, where their signs can mislead. Hirshfeld's are on another scale, and are usually several times smaller. ", "in_order": [{"state": "the surface before the step", "is": "a minimum", "bonded_neighbours_Å": {"Si53": "F77 1.59, Ge46 2.38, Ge45 2.39, Ge50 2.46"}, "hirshfeld_charges_e": {"Si53": 0.22}, "gap_eV": {"r²SCAN+rVV10": 1.41, "HSE06-D3(BJ)": 1.82}, "band_edges_from_the_vacuum_eV": {"r²SCAN+rVV10": {"highest_filled": -7.05, "lowest_empty": -5.64}, "HSE06-D3(BJ)": {"highest_filled": -7.38, "lowest_empty": -5.55}}, "dipole_e_Å": -1.41}, {"state": "the arriving gas", "is": "a molecule of F₂", "lengths_Å": {"F81–F82": 1.4}, "bonded_neighbours_Å": {"F81": "F82 1.40", "F82": "F81 1.40"}, "hirshfeld_charges_e": {"F81": 0.0, "F82": 0.0}, "homo_lumo_gap_eV": {"r²SCAN+rVV10": 4.66, "HSE06-D3(BJ)": 7.13}}, {"state": "the path's start", "is": "a minimum", "energy_eV": -0.25, "lengths_Å": {"F81–F82": 1.42, "Si53–F81": 3.66}, "bonded_neighbours_Å": {"Si53": "F77 1.59, Ge46 2.38, Ge45 2.39, Ge50 2.46", "F81": "F82 1.42", "F82": "F81 1.42"}, "hirshfeld_charges_e": {"Si53": 0.21, "F81": 0.01, "F82": 0.01}, "gap_eV": {"r²SCAN+rVV10": 1.03, "HSE06-D3(BJ)": 1.83}, "dipole_e_Å": -1.41}, {"state": "the saddle", "is": "a saddle", "energy_eV": -0.2, "lengths_Å": {"F81–F82": 1.45, "Si53–F81": 3.43}, "bonded_neighbours_Å": {"Si53": "F77 1.59, Ge46 2.38, Ge45 2.39, Ge50 2.46", "F81": "F82 1.45", "F82": "F81 1.45"}, "hirshfeld_charges_e": {"Si53": 0.21, "F81": 0.0, "F82": 0.02}, "gap_eV": {"r²SCAN+rVV10": 0.47, "HSE06-D3(BJ)": 1.42}, "dipole_e_Å": -1.43}, {"state": "the path's end", "is": "a minimum", "energy_eV": -5.38, "lengths_Å": {"F81–F82": 2.66, "Si53–F81": 3.06}, "bonded_neighbours_Å": {"Si53": "F77 1.59, Ge46 2.35, Ge45 2.38, Ge50 2.46", "F81": "Ge52 1.87, Ge45 1.98", "F82": "Si48 1.67"}, "hirshfeld_charges_e": {"Si53": 0.22, "F81": -0.13, "F82": -0.2}, "gap_eV": {"r²SCAN+rVV10": 1.42, "HSE06-D3(BJ)": 1.83}, "dipole_e_Å": -1.44, "other_bonds_since_the_reactants": "Ge45–F81, Si48–F82 and Ge52–F81 formed, and Ge45–Ge52 parted"}]}, "structures": {"about": "Positions in Å of the reacting groups and the atoms that hold them, with the vacuum along +z. The minima and saddles are r²SCAN+rVV10's. The slab is periodic in its plane, so two bonded atoms may be printed a cell apart.", "the path's start": "Ge45 9.66 4.22 13.90; Ge46 12.37 6.94 13.95; Si48 12.49 1.30 13.86; Ge50 8.80 7.78 15.08; Ge52 7.72 3.34 15.11; Si53 10.53 6.04 15.17; F77 10.87 5.68 16.68; F81 10.32 2.78 16.81; F82 11.74 2.77 16.79", "the saddle": "Ge45 9.66 4.23 13.89; Ge46 12.37 6.94 13.95; Si48 12.50 1.30 13.87; Ge50 8.80 7.78 15.08; Ge52 7.71 3.35 15.13; Si53 10.54 6.04 15.17; F77 10.88 5.65 16.67; F81 10.46 2.78 16.25; F82 11.85 2.76 16.66", "the path's end": "Ge45 9.90 4.42 13.65; Ge46 12.45 7.02 13.92; Si48 12.27 1.58 14.33; Ge50 8.83 7.80 15.08; Ge52 7.21 3.20 15.44; Si53 10.64 6.14 15.13; F77 10.90 5.56 16.59; F81 9.03 3.53 15.18; F82 11.49 2.55 15.44"}, "notes_on_the_results": {"doubts": ["By the path's end, Ge45–Ge52 parted too. The search didn't ask for that, and the energies include it."]}, "run_times": ["r²SCAN+rVV10 relaxation in VASP, with the learned potential PET-MAD choosing the steps (80 atoms): 667 s on 16 vCPUs (AMD EPYC).", "r²SCAN+rVV10 single point in VASP, after a rough start in RPBE, 11 runs (80 to 82 atoms): 209 to 802 s each on 32 vCPUs (AMD EPYC, Intel Xeon).", "search for the step's paths with the learned potential PET-MAD and D3(BJ), 2 runs (82 atoms): 682 to 6,572 s each on 16 vCPUs (AMD EPYC).", "starts for a second search with the learned potential PET-MAD and D3(BJ), 2 runs (82 atoms): 274 to 291 s each on 8 vCPUs (AMD EPYC, Intel Xeon).", "searches for saddles and their ends with a learned potential, and not DFT, 2 runs (82 atoms): 194 to 247 s each on one shared H100.", "search for the lowest product with the learned potential PET-MAD and D3(BJ) (82 atoms): 169 s on 16 vCPUs (Intel Xeon).", "r²SCAN+rVV10 relaxation in VASP, with the learned potential PET-MAD choosing the steps, 7 runs (80 to 82 atoms): 320 to 1,338 s each on 32 vCPUs (AMD EPYC, Intel Xeon).", "r²SCAN+rVV10 relaxation of a molecule in VASP, with the learned potential PET-MAD choosing the steps (2 atoms): 123 s on 8 vCPUs (AMD EPYC).", "r²SCAN+rVV10 single point of a molecule in VASP, after a rough start in RPBE (2 atoms): 95 s on 8 vCPUs (AMD EPYC).", "rev-vdW-DF2 single point of a molecule in VASP, after a rough start in RPBE (2 atoms): 82 s on 8 vCPUs (AMD EPYC).", "RPBE single point of a molecule in VASP, after a rough start in RPBE (2 atoms): 48 s on 8 vCPUs (AMD EPYC).", "HSE06-D3(BJ) single point of a molecule in VASP, after a rough start in RPBE (2 atoms): 30 s on 8 vCPUs (AMD EPYC).", "rev-vdW-DF2 single point in VASP, after a rough start in RPBE, 6 runs (80 to 82 atoms): 239 to 3,184 s each on 16 vCPUs (AMD EPYC, Intel Xeon).", "RPBE single point in VASP, after a rough start in RPBE, 6 runs (80 to 82 atoms): 207 to 2,633 s each on 16 vCPUs (AMD EPYC, Intel Xeon).", "HSE06-D3(BJ) single point in VASP, after a rough start in RPBE, 6 runs (80 to 82 atoms): 864 to 7,826 s each on 32 vCPUs (AMD EPYC, Intel Xeon).", "r²SCAN+rVV10 force constants by finite differences in VASP, 6 runs (80 to 82 atoms): 3,827 to 14,164 s each on 32 vCPUs (AMD EPYC, Intel Xeon).", "r²SCAN+rVV10 force constants by finite differences in VASP (2 atoms): 323 s on 8 vCPUs (AMD EPYC).", "r²SCAN+rVV10 search for saddles and their ends in VASP, with the learned potential PET-MAD choosing the steps (82 atoms): 63,429 s on 32 vCPUs (AMD EPYC).", "search for open lines to the bond with the learned potential PET-MAD and D3(BJ) (82 atoms): 569 s on 16 vCPUs (AMD EPYC).", "search for an intact product with the learned potential PET-MAD and D3(BJ) (82 atoms): 410 s on 16 vCPUs (AMD EPYC)."]}